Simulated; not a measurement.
{"formula": "Sr2Ag3Al4Sn", "space_group": "P-4m2", "property": "Mössbauer parameters", "of": {"nucleus": "119Sn"}, "method": {"name": "r²SCAN", "program": "dft", "known_error": "In our tests its isomer shifts missed 27 measured ones by 0.12 mm/s on average, and its splittings were typically a quarter off, and too large for tin(II)."}, "notes": ["The parameters are for atoms at rest. Velocities are for the γ ray of 23.87 keV. The splitting has the sign of eQVzz, for the excited level's tabulated quadrupole moment Q of −132 mb (Stone, IAEA, INDC(NDS)-0833, 2021).", "The isomer shift is against CaSnO₃ or SnO₂, from the density at the nucleus by a straight line that is fitted to the measured shifts of 27 sites. How well it ranks similar crystals hasn't been tested.", "Spin–orbit coupling is left out, which can move the gradients at and beside Sn. In our tests it moved some heavy elements' by next to nothing, and Bi's in Bi₂Se₃ by over half."], "structure": {"cell": {"a": 4.465, "c": 11.343}, "sites": [["Sr", "2g", 0, 0.5, 0.2567], ["Ag", "1a", 0, 0, 0], ["Ag", "2g", 0, 0.5, 0.6276], ["Al", "1c", 0.5, 0.5, 0.5], ["Al", "1d", 0, 0, 0.5], ["Al", "2g", 0, 0.5, 0.8553], ["Sn", "1b", 0.5, 0.5, 0]], "relaxed_in": "r²SCAN", "starting_structure": "a calculated one from the Alexandria database"}, "values": {"sites": {"Sn": {"isomer_shift_mm_per_s": 1.9, "quadrupole_splitting_mm_per_s": 0.85, "Vzz_1e21_V_per_m2": -10.2, "asymmetry": 0, "Vzz_axis": "along c"}}}, "ground_state": {"method": "r²SCAN", "program": "dft", "energy_above_hull_meV_per_atom": 69, "magnetic_order": "none"}, "notes_on_the_results": {"notes": ["By Löwdin's projections, Sn's valence shell holds 1.25 s and 2.87 p electrons, of which the p orbital along the axis of Vzz holds 0.99 electrons, and the two across it 0.94 each on average. These counts move charge from anions to cations, so they compare only between sites with like neighbours, and to about 0.03 electron. In our tests an imbalance of under 0.2 electron followed the gradient poorly. In a few test crystals an s electron was worth about +3.6 mm/s of shift, and a p electron −0.4."]}, "run_times": {"this_property": ["r²SCAN single point with electric field gradients (10 atoms, 1,620 k-points): 10 s on 16 vCPUs (AMD EPYC).", "r²SCAN single point with electric field gradients (10 atoms, 784 k-points): 41 s on 4 vCPUs (AMD EPYC).", "r²SCAN single point (10 atoms, 384 k-points): 31 s on 4 vCPUs (AMD EPYC).", "Together these used 7.5 vCPU-minutes."]}}